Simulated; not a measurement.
{"formula": "Ba2GeS4", "space_group": "P2_1/m", "property": "Seebeck coefficient against doping and temperature", "of": {"carriers": "holes"}, "method": {"name": "Boltzmann equation at a constant relaxation time, on HSE06's bands with spin–orbit coupling, as our own script fitted them to its levels and r²SCAN's", "program": "The DFT code and BoltzTraP2 26.3.1", "known_error": "In our only tests with gaps over 1 eV in r²SCAN, on three oxides and TiCoSb, whose gaps reach 2.2 eV, it fell short of all 14 measured coefficients, typically by a third. Our checks add no k-points between the lines that a note describes, so a value can occasionally be off by several times what they show, above all where many bands cross near an edge, as in a supercell."}, "notes": ["Each mass is that of one parabolic band with as many holes and the same conductivity or Seebeck coefficient.", "While one sign of carrier conducts, the coefficient depends on how the relaxation time changes with energy, and not on its length. The second set of values has scattering in proportion to the density of states, which in doped crystals missed measurements by more, nearly always falling short, and sometimes had the wrong sign.", "The highest power factor is sought among the dopings of 10¹⁷ to 10²¹ per cm³ that give the coefficient the carriers' own sign, and leave the Fermi level within 0.5 eV of the gap.", "Doping only moves the Fermi level in the static crystal's bands, which is crude at 10²¹ per cm³. Phonon drag and polarons are left out, and whether the crystal can be so doped or so heated isn't calculated.", "The remaining notes are on the crystal's structure and ground state.", "The gap in r²SCAN+rVV10 is typically 20 to 30% too narrow, by our tests."], "caution": "Some of these results are doubtful; see the notes after them.", "structure": {"cell": {"a": 6.7, "b": 6.789, "c": 8.904, "beta": 109.34}, "sites": [["Ba", "2e", 0.208, 0.25, 0.0417], ["Ba", "2e", 0.2944, 0.25, 0.5795], ["Ge", "2e", 0.7954, 0.25, 0.2143], ["S", "2e", 0.5838, 0.25, 0.3594], ["S", "2e", 0.6386, 0.25, 0.951], ["S", "4f", -0.008, 0.0061, 0.7241]], "relaxed_in": "r²SCAN+rVV10", "starting_structure": "a calculated one from the Open Quantum Materials Database"}, "values": {"net_doping_per_cm3": [1e+18, 1e+19, 1e+20, 1e+21], "seebeck_coefficient_microvolt_per_K": {"300 K": [554, 357, 173, 39], "600 K": [640, 442, 248, null], "900 K": [689, 491, null, null]}, "seebeck_coefficient_with_scattering_by_density_of_states_microvolt_per_K": {"300 K": [498, 303, 127, 18], "600 K": [592, 394, 204, 41], "900 K": [640, 442, 247, null]}, "seebeck_coefficient_by_axis_microvolt_per_K": {"best conducting": {"300 K": [556, 359, 175, 40], "600 K": [642, 444, 250, 79], "900 K": [688, 490, 293, 110]}, "second": {"300 K": [539, 342, 160, null], "600 K": [null, null, null, null], "900 K": [null, null, null, null]}, "third": {"300 K": [540, 342, 147, null], "600 K": [622, 424, 233, 142], "900 K": [715, 517, null, null]}}, "conductivity_over_relaxation_time_1e18_per_ohm_m_s": {"300 K": [0.039, 0.39, 3.7, 28], "600 K": [0.034, 0.34, 3.3, 26], "900 K": [0.029, 0.29, 2.8, null]}, "conductivity_over_relaxation_time_by_axis_1e18_per_ohm_m_s": {"best conducting": {"300 K": [0.11, 1.0, 10, 78], "600 K": [0.092, 0.92, 9.0, 72], "900 K": [0.079, 0.79, 7.8, 63]}, "second": {"300 K": [0.0069, 0.068, 0.63, null], "600 K": [null, null, null, null], "900 K": [null, null, null, null]}, "third": {"300 K": [0.005, 0.049, 0.44, 1.9], "600 K": [0.0036, 0.036, 0.33, 2.5], "900 K": [0.0031, 0.031, 0.3, null]}}, "fermi_level_below_the_valence_band_top_eV": {"300 K": [-0.1, -0.04, 0.03, 0.2], "600 K": [-0.26, -0.14, -0.01, 0.19], "900 K": [-0.45, -0.27, -0.08, 0.16]}, "conductivity_mass_in_electron_masses": {"300 K": [0.72, 0.73, 0.76, 1.0], "600 K": [0.84, 0.84, 0.86, 1.1], "900 K": [0.98, 0.98, 1.0, null]}, "seebeck_mass_in_electron_masses": {"300 K": [1.6, 1.6, 1.6, 1.3], "600 K": [1.6, 1.6, 1.6, null], "900 K": [null, null, null, null]}, "highest_power_factor_over_relaxation_time_1e10_W_per_m_K2_s": {"300 K": 11, "600 K": null, "900 K": null}, "doping_at_that_power_factor_per_cm3": {"300 K": 1e+20, "600 K": null, "900 K": null}, "seebeck_coefficient_at_that_power_factor_microvolt_per_K": {"300 K": 146, "600 K": null, "900 K": null}, "gap_of_these_bands_eV": 3.48}, "ground_state": {"method": "r²SCAN+rVV10", "program": "dft", "energy_above_hull_meV_per_atom": 0, "magnetic_order": "none"}, "notes_on_the_results": {"notes": ["The bands are r²SCAN's, corrected by a fit to HSE06's own levels at 36 k-points. Near the edges the fit misses a point that is left out of it by about 3 meV, on average.", "The bands have a gap of 3.48 eV, against a gap of 2.85 eV in r²SCAN with spin–orbit coupling.", "Within 0.3 eV of their top, the valence bands have maxima at Γ (one valley) and at the zone-boundary point k = (0, 0, 0.5) (one valley, 0.20 eV lower). Here k is in the reciprocal axes of the conventional cell. Valleys with a barrier of under 15 meV between them count as one. Where two bands cross, the interpolation can make the crossing look like a valley.", "The sums count the calculated bands' states within 1.2 eV of the band edges, with BoltzTraP2's limit on the Fermi function's argument (fd._FD_XMAX) set to 60. For the second set, our script finds the mean squared velocity at each energy in bins of 0.005 meV, on up to eight randomly shifted k-meshes.", "BoltzTraP2 interpolated the bands from 2,338 k-points that symmetry leaves distinct, and misses further points near the edges by about 1 meV. The crystal's lattice planes lie up to 8.4 Å apart, so each k-point near a band edge was put on a line of 16 across the zone, at right angles to those planes. As a check, the sums were repeated with lines of half as many, and with a Fourier series that is smoother from one line to the next, each time with other random shifts. That changes the given tables of Seebeck coefficients and conductivities by 5% or less, with a coefficient's size taken as at least 86 μV/K and at most 500. Any that it changes by over 5%, or doesn't give, is null, as is an axis's coefficient wherever its conductivity is. So is any mass or power factor that rests on one, or itself changes by over 10%, or whose best doping isn't settled.", "The values without an axis are for grains of all orientations side by side. In so low a symmetry the axes are the conductivity's principal ones, which are found anew at each doping and temperature. It can conduct under 5% as well along the second and along the third as it does at best, so the coefficient there is of little use."]}, "run_times": {"this_property": ["r²SCAN single point, 2 runs (14 atoms): 12 s (24 k-points) and 26 s (96 k-points) on 4 vCPUs (AMD EPYC).", "r²SCAN single point with band energies (14 atoms, 24 k-points, bands at 84 k-points): 16 s on 16 vCPUs (AMD EPYC).", "r²SCAN single point with band energies (14 atoms, 24 k-points, bands at 21 k-points): 18 s on 4 vCPUs (AMD EPYC).", "r²SCAN+SOC single point with band energies, 7 runs (14 atoms, 24 k-points): from 9 s (bands at 6 k-points) to 1.8 min (bands at 84 k-points) on 16 vCPUs, summing to 4.7 min.", "Gaussian-process model of a hybrid's correction to the bands, 3 runs: 2 to 3 s each on 4 vCPUs (Intel Xeon), summing to 8 s.", "HSE06+SOC single point with band energies, 2 runs (14 atoms, 12 k-points, light settings): 89 s (bands at 12 k-points) and 94 s (bands at 18 k-points) on 16 vCPUs (AMD EPYC).", "r²SCAN+SOC single point with band energies, 16 runs (14 atoms, 24 k-points): from 63 s to 11 min (both of those: bands at 123 k-points) on 16 vCPUs (Intel Xeon), summing to 65 min.", "BoltzTraP2, band interpolation and Boltzmann transport, 3 runs (14 atoms, 14 bands): from 24 s (1,178 irreducible k-points) to 51 s (2,338 irreducible k-points) on 4 vCPUs (Intel Xeon), summing to 1.9 min.", "BoltzTraP2, band interpolation and search for valleys (14 atoms, 14 bands, 378 irreducible k-points): 4 s on 4 vCPUs (Intel Xeon).", "Together these used 20 vCPU-hours."]}}